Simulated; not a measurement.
{"formula": "CaYAgZn", "space_group": "P4mm", "property": "orbital make-up of the electronic states", "method": {"name": "r²SCAN, with Löwdin's projections of the states", "program": "our DFT code", "known_error": "In our tests on 61 crystals, our DFT code and VASP agreed within 0.05 eV on a centre and 1 point on a share nine times in ten, but another choice of orbitals often changes a share by 10 to 60% of itself, and typically moves a centre by 0.1 eV, or by 0.3 for an early metal's d and 0.7 for a metal's p."}, "notes": ["Our DFT code projects the states on free atoms' orbitals, made orthogonal by Löwdin's method, and our own script averages over energy, so counts and shares are approximate.", "A shell's centre is the mean energy of the middle 80% of its filled states, over all its element's atoms, and its marks are the means around their 10% and 90% points. Its count includes its share of the bonds, so a formally empty shell has one too.", "In our tests against measurement (in arXiv:1505.05245 and arXiv:2007.11150), r²SCAN put the d states of Zn and Cd 1.6 to 3.2 eV too high.", "Energies are from the Fermi level, and states are counted down to −12 eV, or −17 for Y 4d and Zn 3d. A shell may have gaps between its marks, so its centre is a mean and needn't be a level. Weight in a distant band can pull a mark far out, and the centre too.", "Densities of states are of both spins, and are converged to about 5%, except beside narrow peaks and in dips. Those at the Fermi level are averaged over about 0.1 eV, so beside a steep edge they take in its tail.", "The rest of the states lies in shells that aren't named, such as most elements' outer s, or in no orbital, as between the atoms. Most metals' empty p shells aren't projected on, so their neighbours' counts and shares take in part of that weight.", "The empty d shell of Ca is projected on for the shares, and not for the counts.", "The d shells of Ca and Y are wide enough to take in part of the neighbours' states, so their weight in the filled states and at the Fermi level can be too high."], "values": {"filled_shells": {"Y 4d": {"electrons_per_atom": 2.5, "centre_eV": -1.75, "lower_mark_eV": -4.9, "upper_mark_eV": -0.3}, "Ag 4d": {"electrons_per_atom": 9.8, "centre_eV": -5.09, "lower_mark_eV": -5.4, "upper_mark_eV": -4.7}, "Zn 3d": {"electrons_per_atom": 10.0, "centre_eV": -7.23, "lower_mark_eV": -7.3, "upper_mark_eV": -7.2}}, "states_at_the_fermi_level_per_eV_per_atom": 0.61, "mean_states_per_eV_per_atom_in_ranges_from_the_fermi_level": {"−1.5 to 0 eV": 0.56, "−0.3 to 0 eV": 0.62, "0 to 0.3 eV": 0.61, "0 to 1.5 eV": 0.64}, "shares_at_the_fermi_level_percent": {"Y 4d": 38, "Ca 3d": 23, "Ag 4d": 2, "the rest": 37}, "states_at_the_fermi_level_per_eV_per_atom_of_its_element": {"Ca 3d": 0.56, "Y 4d": 0.94, "Ag 4d": 0.038, "Zn 3d": 0.01}}, "structure": {"cell": {"a": 3.622, "c": 7.307}, "sites": [["Ca", "1a", 0, 0, 0], ["Y", "1a", 0, 0, 0.4904], ["Ag", "1b", 0.5, 0.5, 0.7266], ["Zn", "1b", 0.5, 0.5, 0.2664]], "relaxed_in": "r²SCAN", "starting_structure": "a calculated one from the Alexandria database"}, "ground_state": {"method": "r²SCAN", "program": "our DFT code", "energy_above_hull_meV_per_atom": 35, "magnetic_order": "none"}, "notes_on_the_results": {"notes": ["Within 1.5 eV of the Fermi level the density of states, per eV and atom and averaged over about 0.1 eV, is highest (1.28) at +1.15 eV. It stays above half of that from +0.98 to +1.28 eV. Within 1.5 eV of the Fermi level it is lowest (0.25) at +1.45 eV."]}, "run_times": {"this_property": ["Our DFT code, r²SCAN single point with density of states, 2 runs (4 atoms, 500 k-points, 2,916-point k-mesh for the density of states): 38 to 41 s each on 4 vCPUs (AMD EPYC).", "Of these, the runs added for the analysis of the shells (methods run: r²SCAN) used 2.7 vCPU-minutes.", "Of these, the runs added for the analysis of the Fermi level (methods run: r²SCAN) used 2.5 vCPU-minutes.", "A calculation may also rest on runs that weren't added for it."]}}